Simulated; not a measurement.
{"formula": "AgInAl4Te8", "space_group": "C2", "property": "Bader charges", "method": {"name": "r²SCAN+rVV10, with Bader's analysis of the density", "program": "our DFT code", "known_error": "In our tests on over 100 crystals, our DFT code's and VASP's mean charges of an element differed by 0.01 e in the median, and by about 0.3 e at most, in perchlorates, where our DFT code's match a calculation with all the electrons."}, "notes": ["Sites are numbered by element in the order of the structure's list, and are given only where an element's atoms differ by 0.05 e or more.", "A Bader charge is not an oxidation state: in a salt it's usually smaller, and in an alloy it also counts how the atoms share the space.", "Our own script averages the atoms' charges, and gives any maximum of the density on a bond between two like atoms of a non-metal or metalloid to those atoms.", "The values leave out spin–orbit coupling.", "The remaining notes are on the crystal's structure and ground state.", "r²SCAN+rVV10 puts Cu's and Ag's filled d levels too high, so such a compound's gap is typically 0.6 to 1.1 eV too narrow, and can close.", "With spin–orbit coupling a gap in r²SCAN+rVV10 is usually too narrow, so it needn't be nearer the real one than the gap without."], "values": {"mean_charges_e": {"Ag": 0.12, "In": 0.83, "Al": 1.97, "Te": -1.1}, "charges_of_unlike_sites_e": {"Te1": -1.04, "Te2": -1.17, "Te3": -1.05, "Te4": -1.16}, "mean_basin_volumes_Å3": {"Ag": 24.7, "In": 24.2, "Al": 8.7, "Te": 45.4}}, "structure": {"cell": {"a": 8.695, "b": 11.82, "c": 8.694, "beta": 90.23}, "sites": [["Ag", "2a", 0, 0, 0], ["In", "2b", 0, 0.5066, 0.5], ["Al", "2a", 0, 0.5156, 0], ["Al", "2b", 0, 0.9905, 0.5], ["Al", "4c", 0.2397, 0.7537, 0.2458], ["Te", "4c", 0.007, 0.3678, 0.2355], ["Te", "4c", 0.0167, 0.8642, 0.7416], ["Te", "4c", 0.2315, 0.1399, 0.4889], ["Te", "4c", 0.2447, 0.6399, 0.9903]], "relaxed_in": "r²SCAN+rVV10", "starting_structure": "a calculated one from the Materials Project"}, "ground_state": {"method": "r²SCAN+rVV10", "program": "our DFT code", "energy_above_hull_meV_per_atom": 0, "magnetic_order": "none"}, "run_times": {"this_property": ["Our DFT code, r²SCAN+rVV10 single point with Bader charges (14 atoms, 96 k-points): 26 s on 16 vCPUs (AMD EPYC)."]}}